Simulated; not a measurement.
{"formula": "K2Np3O8(SeO3)2", "space_group": "P-1", "property": "magnetic ground state among collinear orders", "method": {"name": "r²SCAN", "program": "dft", "known_error": "On compounds of Ce, Yb and the actinides in our tests, it told rightly whether a magnet has a net moment or is an antiferromagnet in 29 of 41, and gave moments to 30 of 43 that have no magnetic order."}, "notes": ["The moments are spins alone, and a site's is that within a sphere whose radius is about 0.4 of its atom's shortest bond.", "A label such as Np1 counts that element's sites, in the structure's order.", "The values with spin–orbit coupling rest on a further run, with no atom moved and the spins started along c. All the others leave it out. A small change in an actinide's spin doesn't show that the coupling matters little.", "A partly filled 5f shell has several states in r²SCAN, and a calculation can end in one that is up to 0.1 eV per atom above the lowest, with another gap and another ranking of the magnetic orders.", "The moments on neptunium are the spins alone, without the orbital moment, which opposes the spin and is usually as large or larger. The real moments on neptunium, and their order, may be quite different, or they may vanish.", "r²SCAN puts the filled 5f levels of neptunium too high and the empty ones too low, so the real gap may be much wider than r²SCAN's, as it was by 1.5 to 2 eV in our tests of three dioxides.", "With spin–orbit coupling a gap in r²SCAN is usually too narrow, so it needn't be nearer the real one than the gap without."], "caution": "Some of these results are doubtful; see the notes after them.", "values": {"magnetic_order": "antiferromagnetic", "kind_of_order_is_decided_in_this_method": true, "net_moment_μB_per_formula_unit": 0.0, "site_moments_μB": {"Np1": [0.83, -0.83], "Np2": [0.79, -0.79], "O2": [0.04, -0.04], "O6": [0.04, -0.04], "O7": [0.04, -0.04]}, "with_spin_orbit": {"sizes_of_spin_moments_μB": {"Np": 0.73}}, "without_it_on_the_same_k_points": {"sizes_of_spin_moments_μB": {"Np": 0.81}}, "list_of_orders": [{"order": "spins opposed in all of the Np2–Np2 pairs at 3.69 Å, half of the Np1–Np2 pairs at 3.96 Å, none of the Np2–Np2 pairs at 5.83 Å, none at 5.89 Å and all at 6.41 Å", "energy_meV_per_magnetic_atom": -1.4}, {"order": "spins opposed in all of the Np2–Np2 pairs at 3.69 Å, half of the Np1–Np2 pairs at 3.96 Å, none of the Np2–Np2 pairs at 5.83 Å, all at 5.89 Å and none at 6.41 Å", "energy_meV_per_magnetic_atom": -1.4}, {"order": "the ground state's order (spins opposed in all of the Np2–Np2 pairs at 3.69 Å, half of the Np1–Np2 pairs at 3.96 Å, all of the Np2–Np2 pairs at 5.83 Å, none at 5.89 Å and all at 6.41 Å)", "energy_meV_per_magnetic_atom": -1.4}, {"order": "parallel spins", "energy_meV_per_magnetic_atom": 0}]}, "structure": {"cell": {"a": 7.002, "b": 6.889, "c": 8.149, "alpha": 105.5, "beta": 102.2, "gamma": 101.06}, "sites": [["K", "2i", 0.2893, 0.6208, 0.1558], ["Np", "1a", 0, 0, 0], ["Np", "2i", 0.4095, 0.8211, 0.7701], ["Se", "2i", 0.1584, 0.3146, 0.4448], ["O", "2i", 0.045, 0.7333, 0.733], ["O", "2i", 0.0501, 0.2189, 0.9229], ["O", "2i", 0.2623, 0.5715, 0.4815], ["O", "2i", 0.3134, 0.9727, 0.0148], ["O", "2i", 0.2903, 0.1936, 0.3165], ["O", "2i", 0.3891, 0.0299, 0.6839], ["O", "2i", 0.4247, 0.6048, 0.8497]], "relaxed_in": "r²SCAN", "starting_structure": "a guess, made by putting other elements into another crystal's structure, and relaxing or resizing it with learned potentials"}, "ground_state": {"method": "r²SCAN", "program": "dft", "energy_above_hull_meV_per_atom": 0}, "notes_on_the_results": {"notes": ["By their coarse meshes of k-points, the list's energies can be several meV off.", "The crystal's relaxation moved far from the starting structure.", "Spins are opposed in all of the Np2–Np2 pairs at 3.69 Å and in half of the Np1–Np2 pairs at 3.96 Å. The spins form alternating (1 −1 0) layers, 0.9 to 2.2 Å apart.", "This is the lowest state found from 18 collinear starts. The list's distances and energies, per Np, are from rougher runs with fewer k-points, on the structure relaxed from parallel spins. With the full k-points, and relaxed only where that promised a gain, this state lies 1.4 meV per Np below parallel spins. Relaxing this order promised next to no gain, so its structure is the one to which the parallel start relaxed. The list leaves out further states, from −1.4 up.", "The ground state's band edges weren't searched for again with spin–orbit coupling, so its gap with that may be too wide."]}}